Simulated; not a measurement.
{"formula": "Mg3Au2Ga", "space_group": "P4/mmm", "property": "plasma frequency and Fermi velocity", "method": {"name": "r²SCAN", "program": "The DFT code and BoltzTraP2 26.3.1", "known_error": "In our tests on 28 metals, its plasma frequencies missed the measured ones by 13% in the median and were mostly too high, most of all in the magnets Fe and FeSn, at 1.7 and 2.6 times the measured."}, "notes": ["BoltzTraP2 interpolated the bands from 1125 irreducible k-points. The sums over the Fermi surface are at 300 K, without spin–orbit coupling. The plasma frequency is Drude's, unscreened. All electrons are taken to have one mean free path λ, which isn't calculated. Correlations that make electrons heavier are left out."], "structure": {"cell": {"a": 3.28, "c": 9.962}, "sites": [["Mg", "1a", 0, 0, 0], ["Mg", "2g", 0, 0, 0.3241], ["Au", "2h", 0.5, 0.5, 0.1654], ["Ga", "1d", 0.5, 0.5, 0.5]], "relaxed_in": "r²SCAN", "starting_structure": "a calculated one from the Alexandria database"}, "values": {"plasma_frequency_eV": 8.16, "rms_fermi_velocity_1e5_m_per_s": 12.8, "resistivity_times_mean_free_path_1e-16_ohm_m2": 9.84, "lowest_plasma_frequency_eV": 7.97, "highest_plasma_frequency_eV": 8.25, "resistivity_times_mean_free_path_along_best_axis_1e-16_ohm_m2": 9.66, "resistivity_times_mean_free_path_along_worst_axis_1e-16_ohm_m2": 10.2}, "ground_state": {"method": "r²SCAN", "program": "dft", "energy_above_hull_meV_per_atom": 29, "magnetic_order": "none"}, "notes_on_the_results": {"notes": ["The plasma frequency is 8.25 eV in the ab plane and 7.97 along c, with a root mean square of 8.16. On their own k-mesh, these sums have 0.28 states per eV and atom at the Fermi level.", "The resistivity times λ is 9.66 × 10⁻¹⁶ Ω m² in the ab plane and 10.2 along c, with a harmonic mean of 9.84."]}, "run_times": {"this_property": ["r²SCAN single point with band energies, 5 runs (6 atoms, 392 k-points): from 12 s (bands at 84 k-points) to 27 s (bands at 320 k-points) on 4 vCPUs (AMD EPYC), summing to 95 s.", "r²SCAN single point with band energies, 2 runs (6 atoms, 392 k-points): 10 s (bands at 462 k-points) and 13 s (bands at 1,125 k-points) on 16 vCPUs (AMD EPYC).", "BoltzTraP2, band interpolation and Boltzmann transport, 4 runs (6 atoms): from 11 s (4 bands, 84 irreducible k-points) to 20 s (6 bands, 1,125 irreducible k-points) on 4 vCPUs (Intel Xeon), summing to 55 s.", "Together these used 16 vCPU-minutes."]}}